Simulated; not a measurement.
{"series": "Permittivity and gap: anatase TiO₂ with n times 1 Ca for Ti and 2 Ta for Ti, in the lowest arrangement found, stress-free", "what_changes": "the share", "about": "These values are gathered from the members' own records, and the series may have further members that aren't given here. A pair of members is compared in the methods that have both. The methods disagree on it if two put it in opposite orders, each by more than any stated margin, and it's otherwise too close to tell if one is within that margin. Signs are counted likewise. A percentage is null where the mean size is within the margin. Agreement between methods doesn't show that they're right.", "quantities": [{"quantity": "1000 over the mean static permittivity", "methods_and_checks": [{"for": ["n = 0"], "about": "DFT in VASP at 0 K, in small ordered cells, from structures that the learned potential PET-MAD proposed. Each functional has its own relaxations. A ferroelectric cell's permittivity is that of one frozen domain. So a dopant or strain that makes it more polar can lower it here, and yet raise it at room temperature, by bringing the Curie point nearer. No such permittivity has a check against measurements. Of the checks against measurements that bear on such cells, r²SCAN+rVV10 passed 1 and missed 2, as the members' records say."}, {"for": ["n = 1 in 16 formula units, Ti₁₃CaTa₂O₃₂", "n = 1 in 8 formula units, Ti₅CaTa₂O₁₆"], "about": "DFT in VASP at 0 K, in small ordered cells, from structures that the learned potential PET-MAD proposed. Each functional has its own relaxations. A ferroelectric cell's permittivity is that of one frozen domain. So a dopant or strain that makes it more polar can lower it here, and yet raise it at room temperature, by bringing the Curie point nearer. No such permittivity has a check against measurements. Of the checks against measurements that bear on such cells, r²SCAN+rVV10 passed 1 and missed 3, as the members' records say. It missed the check of changes with doping and alloying. A doped cell is one arrangement in one shape of cell, either of which can decide the sign of a change."}], "members": [{"member": "n = 0", "r²SCAN+rVV10": 21.0, "PBEsol": 19.3, "LDA": 22.4}, {"member": "n = 1 in 16 formula units, Ti₁₃CaTa₂O₃₂", "note": "As the cell repeats, its added Ca and Ta atoms form endless rows of sites under 4 Å apart. By formal charges, its ions' shifts give a polarisation in µC/cm² of 1.6 in r²SCAN+rVV10, 2.7 in PBEsol and 1.6 in the LDA. Its own record lists a doubt.", "r²SCAN+rVV10": 20.3, "PBEsol": 20.1, "LDA": 18.4}, {"member": "n = 1 in 8 formula units, Ti₅CaTa₂O₁₆", "note": "By formal charges, its ions' shifts give a polarisation in µC/cm² of 9.8 in r²SCAN+rVV10, 9.7 in PBEsol and 9.7 in the LDA. Its own record lists a doubt.", "r²SCAN+rVV10": 27.0, "PBEsol": 25.5, "LDA": 22.7}], "agreement": {"margin": 0.4, "all methods": {"on_each_member's_sign": {"agree": 3, "disagree": 0}, "on_each_pair's_order": {"agree": 1, "disagree": 1, "too_close_to_tell": 1}}, "PBEsol against r²SCAN+rVV10": {"on_each_member's_sign": {"agree": 3, "disagree": 0}, "on_each_pair's_order": {"agree": 2, "disagree": 1}, "mean_difference": -1.13, "mean_absolute_difference_as_percent_of_the_mean_size": 5.0, "mean_absolute_difference_in_changes_between_members_as_percent_of_their_mean_size": 22.4}, "LDA against r²SCAN+rVV10": {"on_each_member's_sign": {"agree": 3, "disagree": 0}, "on_each_pair's_order": {"agree": 2, "disagree": 0, "too_close_to_tell": 1}, "mean_difference": -1.6, "mean_absolute_difference_as_percent_of_the_mean_size": 11.1, "mean_absolute_difference_in_changes_between_members_as_percent_of_their_mean_size": 85.1}}}, {"quantity": "the permittivity between fields of ±1 MV/cm along the most polarisable axis", "methods_and_checks": [{"for": ["n = 0"], "about": "DFT in VASP at 0 K, in small ordered cells, from structures that the learned potential PET-MAD proposed. Each functional has its own relaxations. Of the checks against measurements that bear on such cells, r²SCAN+rVV10 passed none and missed 1, as the members' records say."}, {"for": ["n = 1 in 16 formula units, Ti₁₃CaTa₂O₃₂", "n = 1 in 8 formula units, Ti₅CaTa₂O₁₆"], "about": "DFT in VASP at 0 K, in small ordered cells, from structures that the learned potential PET-MAD proposed. Each functional has its own relaxations. Of the checks against measurements that bear on such cells, r²SCAN+rVV10 passed none and missed 1, as the members' records say. A doped cell is one arrangement in one shape of cell, either of which can decide the sign of a change."}], "members": [{"member": "n = 0", "r²SCAN+rVV10": 57.3, "PBEsol": 62.6, "LDA": 53.1}, {"member": "n = 1 in 16 formula units, Ti₁₃CaTa₂O₃₂", "note": "As the cell repeats, its added Ca and Ta atoms form endless rows of sites under 4 Å apart. The field switches it in r²SCAN+rVV10 and PBEsol. Its own record lists a doubt.", "r²SCAN+rVV10": 82.3, "PBEsol": 86.8, "LDA": 68.2}, {"member": "n = 1 in 8 formula units, Ti₅CaTa₂O₁₆", "note": "Its own record lists a doubt.", "r²SCAN+rVV10": 82.5, "PBEsol": 93.4, "LDA": 67.8}], "agreement": {"margin": 2.0, "all methods": {"on_each_member's_sign": {"agree": 3, "disagree": 0}, "on_each_pair's_order": {"agree": 2, "disagree": 0, "too_close_to_tell": 1}}, "PBEsol against r²SCAN+rVV10": {"on_each_member's_sign": {"agree": 3, "disagree": 0}, "on_each_pair's_order": {"agree": 2, "disagree": 0, "too_close_to_tell": 1}, "mean_difference": 6.9, "mean_absolute_difference_as_percent_of_the_mean_size": 9.3, "mean_absolute_difference_in_changes_between_members_as_percent_of_their_mean_size": 25.4}, "LDA against r²SCAN+rVV10": {"on_each_member's_sign": {"agree": 3, "disagree": 0}, "on_each_pair's_order": {"agree": 2, "disagree": 0, "too_close_to_tell": 1}, "mean_difference": -11.0, "mean_absolute_difference_as_percent_of_the_mean_size": 14.9, "mean_absolute_difference_in_changes_between_members_as_percent_of_their_mean_size": 41.7}}}, {"quantity": "the gap, in eV", "methods_and_checks": [{"for": ["n = 0"], "about": "DFT in VASP at 0 K, in small ordered cells, from structures that the learned potential PET-MAD proposed. Each functional has its own relaxations, but for the hybrids and any G₀W₀, which are on the r²SCAN+rVV10 structures. Of the checks against measurements that bear on such cells, HSE06 passed 1 and missed none, as the members' records say."}, {"for": ["n = 1 in 16 formula units, Ti₁₃CaTa₂O₃₂", "n = 1 in 8 formula units, Ti₅CaTa₂O₁₆"], "about": "DFT in VASP at 0 K, in small ordered cells, from structures that the learned potential PET-MAD proposed. Each functional has its own relaxations, but for the hybrids and any G₀W₀, which are on the r²SCAN+rVV10 structures. Of the checks against measurements that bear on such cells, HSE06 passed 1 and missed none, as the members' records say. A doped cell is one arrangement in one shape of cell, either of which can decide the sign of a change."}], "members": [{"member": "n = 0", "r²SCAN+rVV10": 2.55, "PBEsol": 2.14, "LDA": 2.11, "HSE06": 3.69, "dielectric-dependent hybrid": 3.5, "G₀W₀": 3.91}, {"member": "n = 1 in 16 formula units, Ti₁₃CaTa₂O₃₂", "note": "As the cell repeats, its added Ca and Ta atoms form endless rows of sites under 4 Å apart. Its own record lists a doubt.", "r²SCAN+rVV10": 2.51, "PBEsol": 2.1, "LDA": 2.11, "HSE06": 3.65, "dielectric-dependent hybrid": 3.58}, {"member": "n = 1 in 8 formula units, Ti₅CaTa₂O₁₆", "note": "Its own record lists a doubt.", "r²SCAN+rVV10": 2.51, "PBEsol": 2.12, "LDA": 2.07, "HSE06": 3.64, "dielectric-dependent hybrid": 3.74}], "agreement": {"margin": 0.02, "all methods": {"on_each_member's_sign": {"agree": 3, "disagree": 0}, "on_each_pair's_order": {"agree": 0, "disagree": 3}}, "PBEsol against r²SCAN+rVV10": {"on_each_member's_sign": {"agree": 3, "disagree": 0}, "on_each_pair's_order": {"agree": 1, "disagree": 0, "too_close_to_tell": 2}, "mean_difference": -0.403, "mean_absolute_difference_as_percent_of_the_mean_size": 16.0, "mean_absolute_difference_in_changes_between_members_as_percent_of_their_mean_size": 50.0}, "LDA against r²SCAN+rVV10": {"on_each_member's_sign": {"agree": 3, "disagree": 0}, "on_each_pair's_order": {"agree": 1, "disagree": 0, "too_close_to_tell": 2}, "mean_difference": -0.427, "mean_absolute_difference_as_percent_of_the_mean_size": 16.9, "mean_absolute_difference_in_changes_between_members_as_percent_of_their_mean_size": 100.0}, "HSE06 against r²SCAN+rVV10": {"on_each_member's_sign": {"agree": 3, "disagree": 0}, "on_each_pair's_order": {"agree": 2, "disagree": 0, "too_close_to_tell": 1}, "mean_difference": 1.14, "mean_absolute_difference_as_percent_of_the_mean_size": 45.0, "mean_absolute_difference_in_changes_between_members_as_percent_of_their_mean_size": 25.0}, "dielectric-dependent hybrid against r²SCAN+rVV10": {"on_each_member's_sign": {"agree": 3, "disagree": 0}, "on_each_pair's_order": {"agree": 0, "disagree": 2, "too_close_to_tell": 1}, "mean_difference": 1.08, "mean_absolute_difference_as_percent_of_the_mean_size": 42.9, "mean_absolute_difference_in_changes_between_members_as_percent_of_their_mean_size": 700.0}}}]}